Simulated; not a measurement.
{"formula": "Ba3RhO6", "space_group": "C2/m", "property": "band gap and magnetic moments under pressure", "method": {"name": "r²SCAN, from cells of slightly less and more volume with the shape and atoms relaxed, at 0 K", "program": "dft", "known_error": "In our tests of r²SCAN on nine mostly stiff crystals without moments, the gap's dE/d ln V was on average 1.0 eV from the measured one and its dE/dP 7 meV per GPa, though a soft crystal's error per GPa can be many times that, and those tests say nothing of a magnet's slopes."}, "notes": ["The remaining notes are on the crystal's structure and ground state.", "r²SCAN can choose the wrong magnetic order, or give one to a crystal that really has none."], "caution": "Some of these results are doubtful; see the notes after them.", "values": {"gap_slope_with_pressure_meV_per_GPa": null, "gap_slope_with_log_volume_eV": null, "least_direct_gap_slope_with_log_volume_eV": null, "log_moment_slope_with_log_volume": null, "hydrostatic_bulk_modulus_GPa": null}, "structure": {"cell": {"a": 10.429, "b": 6.042, "c": 6.323, "beta": 123.17}, "sites": [["Ba", "2a", 0, 0, 0], ["Ba", "4i", 0.2403, 0, 0.725], ["Rh", "2d", 0, 0.5, 0.5], ["O", "4i", 0.2931, 0, 0.2062], ["O", "8j", 0.0545, 0.2745, 0.3455]], "relaxed_in": "r²SCAN", "starting_structure": "a calculated one from the Alexandria database"}, "ground_state": {"method": "r²SCAN", "program": "dft", "energy_above_hull_meV_per_atom": 43, "band_gap_eV": 0.52, "magnetic_order": "antiferromagnetic"}, "notes_on_the_results": {"notes": ["Under pressure the cell has a strain that costs next to nothing, so no slope is given.", "Its elastic constants didn't settle whether the structure is mechanically stable, and these results are for it with its symmetry kept.", "The remaining notes are on the crystal's structure and ground state.", "Without a U, the gap in r²SCAN of a compound with moments on an open d shell can be several times too narrow.", "The ground state leaves out spin–orbit coupling, which is strong on Rh, and can change or remove the moments, and with them the order and any gap."]}, "run_times": {"this_property": ["r²SCAN relaxation in a fixed cell, 7 runs (20 atoms, 108 k-points, spin-polarised): from 26 s (3 steps) to 46 s (4 steps) on 16 vCPUs (AMD EPYC), summing to 4.0 min."]}}